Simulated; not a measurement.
{"formula": "Au3In", "space_group": "I4/mmm", "property": "electric field gradients and quadrupole couplings", "method": {"name": "r²SCAN", "program": "dft", "known_error": "These runs use's own PAW data, which differ from the ground state's."}, "notes": ["The gradients are for atoms at rest. Vzz is the tensor's principal value of largest size. A coupling is the size of eQVzz/h, for the isotope's tabulated quadrupole moment Q (Stone, IAEA, INDC(NDS)-0833, 2021). A site's number counts its element's sites in the structure's order.", "Spin–orbit coupling is left out, which can move the gradients at and beside Au and In. In our tests it moved some heavy elements' by next to nothing, and Bi's in Bi₂Se₃ by over half."], "caution": "Some of these results are doubtful; see the notes after them.", "values": {"sites": {"Au1": {"Vzz_1e21_V_per_m2": -10.4, "asymmetry": 0.0, "Vzz_axis": "along c", "isotope": "197Au", "quadrupole_coupling_size_MHz": 138, "highest_NQR_line_MHz": 69.0}, "Au2": {"Vzz_1e21_V_per_m2": 2.94, "asymmetry": 0.0, "Vzz_axis": "along c", "isotope": "197Au", "quadrupole_coupling_size_MHz": 38.9, "highest_NQR_line_MHz": 19.4}, "In": {"Vzz_1e21_V_per_m2": 1.01, "asymmetry": 0.0, "isotope": "115In", "quadrupole_coupling_size_MHz": 18.9, "highest_NQR_line_MHz": 3.14}}}, "structure": {"cell": {"a": 4.148, "c": 8.543}, "sites": [["Au", "2a", 0, 0, 0], ["Au", "4d", 0, 0.5, 0.25], ["In", "2b", 0, 0, 0.5]], "relaxed_in": "r²SCAN", "starting_structure": "a calculated one from the Alexandria database"}, "ground_state": {"method": "r²SCAN", "program": "dft", "energy_above_hull_meV_per_atom": 9, "magnetic_order": "none"}, "notes_on_the_results": {"notes": ["By Löwdin's projections in the DFT code, Au1's d orbitals hold 9.72 electrons, and dxy + dx²−y² − (dxz + dyz)/2 − dz² is −0.04, with z along the axis of Vzz; Au2's d orbitals hold 9.72 electrons, and dxy + dx²−y² − (dxz + dyz)/2 − dz² is +0.01, with z along the axis of Vzz. These counts move charge from anions to cations, so they compare only between sites with like neighbours, and to about 0.03 electron. A positive imbalance makes Vzz more positive, but uneven p orbitals, which aren't counted, often outweigh it.", "The gradient at Au1 and Au2 is less sure than the known error says. Those of linear gold(I) were 11 to 38% too small, and those of square-planar gold(III) up to 1.9 mm/s off, most of all where the measured one is near zero.", "At In, a coarser mesh of k-points may change the gradient by up to a quarter, or by 0.04 × 10²¹ V/m² where it is small.", "The remaining notes are on the crystal's structure and ground state.", "Another structure of this formula, a measured one (COD 1510500) in space group Pmmn, lies 8 meV per atom below the crystal."]}, "run_times": {"this_property": ["r²SCAN single point with electric field gradients (4 atoms, 16,000 k-points): 63 s on 4 vCPUs (Intel Xeon).", "r²SCAN single point with electric field gradients on a coarser k-mesh as a check (4 atoms, 5,488 k-points): 38 s on 4 vCPUs (Intel Xeon).", "r²SCAN single point (4 atoms, 3,200 k-points): 16 s on 4 vCPUs (AMD EPYC).", "Together these used 7.8 vCPU-minutes."]}}